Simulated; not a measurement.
{"formula": "FeNbF6", "space_group": "P-1", "property": "surface energy and band edges", "of": {"face": "(-1 1 1)", "termination": "F, with 2 F at 1.42 Å beneath it as cut"}, "method": {"name": "r²SCAN+U (U = 2.5 eV on Fe) on a slab, with HSE06 for the band edges that are marked so", "program": "dft", "known_error": "Magnets with a gap are untested, and on ten faces of other crystals ionisation energies were on average 0.8 eV too low in r²SCAN and 0.4 eV off in HSE06, and up to 1.7 and 1.1 too low. No slab in those tests had a U."}, "notes": ["The slab was started in the crystal's magnetic order, and no other was tried at the face.", "The band edges are the crystal's own, and leave out the face's states in the gap.", "The moments are sizes, for each element's outermost atoms, however deep those lie. Each is within a sphere whose radius is about 0.4 of its atom's shortest bond, so a change in that bond at the face changes the value by that alone.", "The cut parts a slightly buckled plane of atoms, and a face that ends in the whole plane can have very different values.", "The cut breaks 6.7 Fe–F (2.10 Å) bonds per nm², for the two new faces together.", "In the slab's middle, the orbitals that have a U started from the crystal's own filling. Near its faces they went on from a thinner slab's, which had started from that too. The free atoms were slightly shaken. The outer ions' other fillings weren't searched, and one may lie lower.", "The slab is bare and stoichiometric. A learned potential (PET-OMat) chose its cut and starting positions, from which r²SCAN+U relaxed it, with its middle held. A reconstruction may have been missed.", "The remaining notes are on the crystal's structure and ground state.", "r²SCAN+U can choose the wrong magnetic order, or give one to a crystal that really has none."], "caution": "Some of these results are doubtful; see the notes after them.", "structure": {"cell": {"a": 5.175, "b": 5.207, "c": 5.78, "alpha": 90.36, "beta": 119.16, "gamma": 118.04}, "sites": [["Fe", "1a", 0, 0, 0], ["Nb", "1g", 0, 0.5, 0.5], ["F", "2i", 0.1159, 0.2617, 0.7498], ["F", "2i", 0.1182, 0.3742, 0.2622], ["F", "2i", 0.5044, 0.1304, 0.2514]], "relaxed_in": "r²SCAN+U (U = 2.5 eV on Fe)", "starting_structure": "a measured one from the Crystallography Open Database", "slab": {"atoms": 40, "thickness_A": 19.2, "surface_cell": {"a": 5.57, "b": 5.34, "gamma": 88.7}}}, "values": {"surface_energy_J_per_m2": 0.27, "ionisation_energy_eV": 5.17, "electron_affinity_eV": 4.51, "ionisation_energy_hse06_eV": 6.25, "electron_affinity_hse06_eV": 4.09, "gap_at_face_eV": 0.5, "filled_surface_states_above_valence_top_eV": 0.16, "tensile_surface_stress_averaged_over_directions_N_per_m": 0.0, "outer_atoms_move_out_from_slab_middle_A": {"F": 0.04}, "moment_within_spheres_of_topmost_atoms_μB": {"Nb": 0.42, "Fe": 3.39}, "their_moment_within_spheres_in_the_crystal_μB": {"Nb": 0.48, "Fe": 3.45}}, "ground_state": {"method": "r²SCAN+U", "program": "dft", "energy_above_hull_meV_per_atom": 2, "magnetic_order": "ferrimagnetic"}, "notes_on_the_results": {"notes": ["In HSE06 the crystal and the slab may have their open shells in different states, so its band edges are less sure.", "The remaining notes are on the crystal's structure and ground state.", "The crystal has moments on Nb, which has no U, and in our tests on such compounds the gap in r²SCAN+U was typically a third of HSE06's."]}, "run_times": {"this_property": ["The learned potential PET-OMat, first guess at the structure, which DFT may not use (8 atoms): 8 s on 4 vCPUs (Intel Xeon).", "The learned potential PET-OMat, screening and relaxations of candidate slabs, 3 runs (at most 96 atoms): from 86 s (1 face) to 6.0 min (13 faces) on 16 vCPUs (Intel Xeon), summing to 9.2 min.", "r²SCAN+U relaxation in a fixed cell, 6 runs (spin-polarised): from 29 s (8 atoms, 270 k-points, 6 steps) to 3.8 min (40 atoms, 20 k-points, cell with vacuum, 6 steps) on 16 vCPUs (AMD EPYC), summing to 12 min.", "r²SCAN+U single point, 8 runs (spin-polarised): from 16 s (8 atoms, 270 k-points) to 2.9 min (40 atoms, 36 k-points, cell with vacuum) on 16 vCPUs (AMD EPYC), summing to 8.6 min.", "r²SCAN+U single point with band energies, 3 runs (spin-polarised): from 12 s (8 atoms, 180 k-points, bands at 1 k-point) to 4.3 min (40 atoms, 36 k-points, bands at 38 k-points, cell with vacuum) on 16 vCPUs (AMD EPYC), summing to 8.0 min.", "r²SCAN+U single point with band energies (8 atoms, 4×4×4 k-mesh, bands at 1 k-point, spin-polarised): 15 s on 4 vCPUs (AMD EPYC).", "HSE06 single point with band energies (8 atoms, 4×4×4 k-mesh, bands at 1 k-point, spin-polarised): 41 s on 16 vCPUs (AMD EPYC).", "HSE06 single point, 2 runs (24 atoms, spin-polarised, cell with vacuum): 26 min (9 k-points) and 60 min (12 k-points) on 16 vCPUs (AMD EPYC).", "r²SCAN+U relaxation in a fixed cell, with its SCF unconverged, 2 runs (24 atoms, 20 k-points, spin-polarised, cell with vacuum): 4.2 to 6.4 min each on 16 vCPUs (AMD EPYC).", "r²SCAN+U relaxation in a fixed cell, with its SCF unconverged (24 atoms, 20 k-points, spin-polarised, cell with vacuum): 90 min on 32 vCPUs (AMD EPYC).", "Together these used 84 vCPU-hours.", "These runs were for 3 cuts of its faces together."]}}